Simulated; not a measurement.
{"formula": "MnAg2Au6", "space_group": "C2/m", "property": "magnetic moments under pressure", "method": {"name": "r²SCAN, from cells of slightly less and more volume with the shape and atoms relaxed, at 0 K", "program": "dft", "known_error": "In our tests of r²SCAN on three strongly magnetic metals, the net moment's fall with pressure was within 12% of the measured one in two of them, but three times too small in YFe₂, and in 29 crystals whose d ln m/d ln V was 1 or more, another meta-GGA found no magnetic order in half, and typically differed by a factor of two in the rest."}, "notes": ["The values leave out spin–orbit coupling.", "The remaining notes are on the crystal's structure and ground state.", "r²SCAN can give a metal moments that are too large, or that the real one lacks, and can choose the wrong order."], "structure": {"cell": {"a": 9.188, "b": 4.074, "c": 8.734, "beta": 108.58}, "sites": [["Mn", "2a", 0, 0, 0], ["Ag", "4i", 0.3338, 0, 0.4461], ["Au", "4i", 0.0024, 0, 0.67], ["Au", "4i", 0.3312, 0, 0.1081], ["Au", "4i", 0.3393, 0, 0.7811]], "relaxed_in": "r²SCAN", "starting_structure": "a calculated one from the Alexandria database"}, "values": {"log_moment_slope_with_log_volume": 0.21, "hydrostatic_bulk_modulus_GPa": 135}, "ground_state": {"method": "r²SCAN", "program": "dft", "energy_above_hull_meV_per_atom": 6, "magnetic_order": "ferromagnetic"}, "notes_on_the_results": {"notes": ["With 2% less and more volume (steps of 0.02 in ln V), and the shape and atoms relaxed, in the same magnetic order, the pressure changes by +2.85 and −2.54 GPa, which is a bulk modulus of 135 GPa. Each 1% of volume changes a by 0.34%, b by 0.30% and c by 0.35%, and the angles too.", "The integral of the spin density's size, which is 0.55 μB per atom, changes by −0.44% when squeezed and by +0.41% when stretched, so d ln m/d ln V is 0.21. The net moment changes by −0.024 and +0.024 μB per formula unit."]}, "run_times": {"this_property": ["r²SCAN relaxation in a fixed cell, 9 runs (9 atoms, 576 k-points, spin-polarised): from 29 s (2 steps) to 92 s (3 steps) on 16 vCPUs, summing to 8.0 min."]}}